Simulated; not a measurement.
{"formula": "Tl2GeF7", "space_group": "P1", "property": "electric field gradients and quadrupole couplings", "method": {"name": "r²SCAN", "program": "dft", "known_error": "In our tests on 74 crystals, 83 quadrupole couplings of various elements lay typically 10% from the measured ones, and within 25% four times in five, though small ones can be far off."}, "notes": ["The gradients are for atoms at rest. Vzz is the tensor's principal value of largest size. A coupling is the size of eQVzz/h, for the isotope's tabulated quadrupole moment Q (Stone, IAEA, INDC(NDS)-0833, 2021). A site's number counts its element's sites in the structure's order.", "Spin–orbit coupling is left out, which can move the gradients at and beside Tl. In our tests it moved some heavy elements' by next to nothing, and Bi's in Bi₂Se₃ by over half.", "We haven't compared a gradient at Tl1, Tl2, Tl3 and Tl4 with measurement, so the known error doesn't cover it.", "The remaining notes are on the crystal's structure and ground state.", "The gap of a halide in r²SCAN is typically 25 to 35% too narrow, by our tests."], "caution": "Some of these results are doubtful; see the notes after them.", "structure": {"cell": {"a": 6.703, "b": 7.84, "c": 7.769, "alpha": 63.21, "beta": 77.13, "gamma": 73.39}, "sites": [["Tl", "1a", 0, 0, 0], ["Tl", "1a", 0.1978, 0.518, 0.933], ["Tl", "1a", 0.6182, -0.0556, 0.6994], ["Tl", "1a", 0.6089, 0.5402, 0.3198], ["Ge", "1a", 0.4572, 0.1349, 0.2084], ["Ge", "1a", 1.0172, 0.5622, 0.5769], ["F", "1a", 0.2008, 0.1841, 0.1218], ["F", "1a", 0.2824, 0.4412, 0.6574], ["F", "1a", 0.3539, 0.7316, 0.8993], ["F", "1a", 0.3733, -0.0153, 0.4465], ["F", "1a", 0.3418, 0.3585, 0.2449], ["F", "1a", 0.5211, 0.3084, 0.9542], ["F", "1a", 0.5572, -0.0593, 0.1319], ["F", "1a", 0.7545, 0.6905, 0.5316], ["F", "1a", 0.7033, 0.1231, 0.2686], ["F", "1a", 0.9228, 0.6538, 1.0547], ["F", "1a", 0.935, 0.4404, 0.8404], ["F", "1a", 0.9881, 0.3644, 0.5431], ["F", "1a", 1.0453, 0.7517, 0.6457], ["F", "1a", 1.1274, 0.6889, 0.3379]], "relaxed_in": "r²SCAN", "starting_structure": "a calculated one from the Alexandria database"}, "values": {"sites": {"Tl1": {"Vzz_1e21_V_per_m2": -7.1, "asymmetry": 0.23}, "Tl2": {"Vzz_1e21_V_per_m2": 18.7, "asymmetry": 0.19}, "Tl3": {"Vzz_1e21_V_per_m2": 7.13, "asymmetry": 0.93}, "Tl4": {"Vzz_1e21_V_per_m2": -7.68, "asymmetry": 0.34}, "Ge1": {"Vzz_1e21_V_per_m2": 1.47, "asymmetry": 0.48, "Vzz_axis": "towards a neighbouring F", "isotope": "73Ge", "quadrupole_coupling_size_MHz": 6.95, "highest_NQR_line_MHz": 1.14}, "Ge2": {"Vzz_1e21_V_per_m2": -1.88, "asymmetry": 0.73, "Vzz_axis": "at 18° to its shortest bond (to F)", "isotope": "73Ge", "quadrupole_coupling_size_MHz": 8.92, "highest_NQR_line_MHz": 1.42}, "F1": {"Vzz_1e21_V_per_m2": -9.73, "asymmetry": 1.0}, "F2": {"Vzz_1e21_V_per_m2": 9.7, "asymmetry": 0.89}, "F3": {"Vzz_1e21_V_per_m2": 13.9, "asymmetry": 0.13}, "F4": {"Vzz_1e21_V_per_m2": 14.7, "asymmetry": 0.16}, "F5": {"Vzz_1e21_V_per_m2": 11.0, "asymmetry": 0.71}, "F6": {"Vzz_1e21_V_per_m2": -10.7, "asymmetry": 0.84}, "F7": {"Vzz_1e21_V_per_m2": 14.0, "asymmetry": 0.08}, "F8": {"Vzz_1e21_V_per_m2": 13.1, "asymmetry": 0.27}, "F9": {"Vzz_1e21_V_per_m2": 13.5, "asymmetry": 0.19}, "F10": {"Vzz_1e21_V_per_m2": 13.3, "asymmetry": 0.22}, "F11": {"Vzz_1e21_V_per_m2": 10.0, "asymmetry": 0.84}, "F12": {"Vzz_1e21_V_per_m2": 15.1, "asymmetry": 0.12}, "F13": {"Vzz_1e21_V_per_m2": 10.1, "asymmetry": 0.81}, "F14": {"Vzz_1e21_V_per_m2": 15.0, "asymmetry": 0.16}}}, "ground_state": {"method": "r²SCAN", "program": "dft", "energy_above_hull_meV_per_atom": 44, "magnetic_order": "none"}, "notes_on_the_results": {"notes": ["By Löwdin's projections, Ge1's p orbital along the axis of Vzz holds 0.46 electrons, and the two across it 0.46 each on average; Ge2's p orbital along the axis of Vzz holds 0.46 electrons, and the two across it 0.46 each on average. These counts move charge from anions to cations, so they compare only between sites with like neighbours, and to about 0.03 electron. In our tests an imbalance of under 0.2 electron followed the gradient poorly.", "Where the asymmetry is near 1, Vzz's sign and axis say little.", "The remaining notes are on the crystal's structure and ground state.", "The crystal's relaxation moved far from the starting structure."]}, "run_times": {"this_property": ["r²SCAN single point with electric field gradients (20 atoms, 120 k-points): 32 s on 16 vCPUs (Intel Xeon).", "r²SCAN single point (20 atoms, 120 k-points): 37 s on 16 vCPUs (Intel Xeon).", "Together these used 18 vCPU-minutes."]}}